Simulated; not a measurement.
{"formula": "SrNi2P4", "space_group": "I4/mmm", "property": "optical response and colour of a metal", "method": {"name": "r²SCAN", "program": "dft", "known_error": "In our tests on 21 metals, its reflectance near 633 nm missed the measured one by 4 percentage points in the median, but by 19 to 28 in copper, TiN and AuAl₂, and in an earlier test by 38 in VN."}, "notes": ["The spectrum is that of independent particles, without local fields or spin–orbit coupling. The free electrons' damping isn't calculated, but taken as 0.1 eV. The transitions between bands are smeared by 0.1 eV, and their lifetimes, which would smooth peaks and dips, are left out.", "A reflectance is a flat surface's at normal incidence, and the colour is that of its mirror reflection in daylight. They and ε are means over polarisations. The film is free-standing and has that mean ε, and the sunlight is AM1.5G. The sphere is far smaller than the wavelength, and a value for a range is a mean over photon energy.", "The lowest plasmon is taken as the first energy at which ε₁ rises through zero with an ε₂ under 2, or under 5 if that zero is sharp. The strongest peak of energy loss can lie far higher. Over 8 eV ε₁ often grazes zero, so the plasmon can be many eV wide, and another zero could have counted. Its energy hasn't been tested against measurement."], "structure": {"cell": {"a": 6.563, "c": 5.489}, "sites": [["Sr", "2a", 0, 0, 0], ["Ni", "4d", 0, 0.5, 0.25], ["P", "8j", 0.2608, 0.5, 0]], "relaxed_in": "r²SCAN", "starting_structure": "a calculated one from the Alexandria database"}, "values": {"unscreened_plasma_energy_of_free_electrons_eV": 3.43, "least_unscreened_plasma_energy_over_polarisations_eV": 3.16, "polarisation_of_plasmon_and_onset": "across c", "lowest_plasmon_eV": 15.97, "interband_onset_eV": null, "reflectance_percent": {"450 nm": 39, "550 nm": 41, "633 nm": 43, "650 nm": 42}, "permittivity_at_633_nm": {"ε1": 5.9, "ε2": 14}, "interband_ε2": {"0.5 eV": 27, "0.75 eV": 16, "1 eV": 8.4, "1.25 eV": 9.8, "1.5 eV": 8.8, "2 eV": 14, "3 eV": 9.2, "5 eV": 6.9}, "colour_CIELAB": {"L*": 70, "a*": 2, "b*": 4, "C*": 4}, "sunlight_absorbed_by_an_opaque_piece_percent": 56, "daylight_through_a_10_nm_film_percent": 35, "width_of_hyperbolic_range_eV": 0.0, "absorption_of_a_small_sphere_in_water_um2_per_um3": {"400 to 700 nm": 15, "700 to 1350 nm": 8.6}, "mean_interband_ε2_from_800_to_2500_nm": 13}, "ground_state": {"method": "r²SCAN", "program": "dft", "energy_above_hull_meV_per_atom": 0, "magnetic_order": "none"}, "notes_on_the_results": {"notes": ["The free electrons' plasma energy is 3.43 eV (3.6 across c and 3.2 along c). The plasmon is given for light polarised across c, where the crystal conducts best. That polarisation's ε₁ first rises through zero at 1.40 eV, but with an ε₂ of 8.9 that is too damped to count as a plasmon. The lowest zero that is sharp, or has little loss, is the plasmon at 15.97 eV.", "Up to 8 eV, the mean ε₂ of the transitions between bands has local peaks of 14 at 1.9 eV, 15 at 4.0 eV and 7.6 at 6.1 eV. For light polarised across c, the ε₂ of the transitions between bands is already over 1 at 0.3 eV, the lowest energy that is looked at, so no onset is given. A clear window, in which it stays under 1 just above the plasmon, is looked for only where the plasmon lies under 5 eV.", "At 633 nm, by axis, ε is 8.8 + 10i across c and −0.08 + 22i along c. Depending on the polarisation, it reflects 37% across c and 55% along c, a contrast of 18 points.", "Between 0.5 and 5 eV, a small sphere of it in water absorbs with its most prominent peak at 3.08 eV, where its cross-section for each volume is 23 μm² per μm³ and ε is 1.0 + 8.0i for the polarisation that absorbs most. By 5 eV that cross-section has risen further, to 65. The sphere's plasmon needs ε₁ near −3.5 and a small ε₂.", "From 4.39 eV to 5.33 eV, ε₁ is negative for one polarisation and positive for another, and that is the widest of several such stretches. But to count as hyperbolic it has to be larger in size than ε₂ in both, and no such range is 0.05 eV wide. Within that stretch it comes nearest at 4.84 eV, where ε is −2.2 + 8.2i across c and 1.5 + 6.3i along c."]}, "run_times": {"this_property": ["r²SCAN single point with independent-particle optics (7 atoms, 8×8×8 k-mesh, 85 bands, k·p interpolation between the k-points): 39 s on 4 vCPUs (AMD EPYC)."]}}